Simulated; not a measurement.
{"formula": "BaCuSeF", "space_group": "P4/nmm", "property": "Seebeck coefficient against doping and temperature", "of": {"carriers": "holes"}, "method": {"name": "Boltzmann equation at a constant relaxation time, on HSE06's bands with spin–orbit coupling, as our own script fitted them to its levels and r²SCAN's", "program": "The DFT code and BoltzTraP2 26.3.1", "known_error": "In our only tests with gaps over 1 eV in r²SCAN, on three oxides and TiCoSb, whose gaps reach 2.2 eV, it fell short of all 14 measured coefficients, typically by a third. Our checks add no k-points between the lines that a note describes, so a value can occasionally be off by several times what they show, above all where many bands cross near an edge, as in a supercell."}, "notes": ["Each mass is that of one parabolic band with as many holes and the same conductivity or Seebeck coefficient.", "While one sign of carrier conducts, the coefficient depends on how the relaxation time changes with energy, and not on its length. The second set of values has scattering in proportion to the density of states, which in doped crystals missed measurements by more, nearly always falling short, and sometimes had the wrong sign.", "Doping only moves the Fermi level in the static crystal's bands, which is crude at 10²¹ per cm³. Phonon drag and polarons are left out, and whether the crystal can be so doped or so heated isn't calculated.", "The remaining notes are on the crystal's structure and ground state.", "r²SCAN puts Cu's and Ag's filled d levels too high, so such a compound's gap is typically 0.6 to 1.1 eV too narrow, and can close."], "caution": "Some of these results are doubtful; see the notes after them.", "values": {"net_doping_per_cm3": [1e+18, 1e+19, 1e+20, 1e+21], "seebeck_coefficient_microvolt_per_K": {"300 K": [532, 334, 148, 54], "600 K": [630, 432, 242, 94], "900 K": [690, 492, 297, 125]}, "seebeck_coefficient_with_scattering_by_density_of_states_microvolt_per_K": {"300 K": [499, 302, 112, 37], "600 K": [576, 378, 186, 62], "900 K": [631, 433, 240, 84]}, "seebeck_coefficient_by_axis_microvolt_per_K": {"a": {"300 K": [532, 334, 148, 54], "600 K": [630, 432, 242, 94], "900 K": [690, 492, 297, 125]}, "c": {"300 K": [null, null, null, null], "600 K": [null, null, null, null], "900 K": [null, null, null, null]}}, "conductivity_over_relaxation_time_1e18_per_ohm_m_s": {"300 K": [0.031, 0.31, 2.9, 23], "600 K": [0.027, 0.27, 2.6, 23], "900 K": [0.025, 0.24, 2.4, 22]}, "conductivity_over_relaxation_time_by_axis_1e18_per_ohm_m_s": {"a": {"300 K": [0.047, 0.47, 4.3, 35], "600 K": [0.04, 0.4, 3.9, 34], "900 K": [0.037, 0.37, 3.6, 32]}, "c": {"300 K": [null, null, null, null], "600 K": [null, null, null, null], "900 K": [null, null, null, null]}}, "fermi_level_below_the_valence_band_top_eV": {"300 K": [-0.1, -0.04, 0.04, 0.21], "600 K": [-0.26, -0.14, -0.01, 0.2], "900 K": [-0.44, -0.26, -0.07, 0.18]}, "conductivity_mass_in_electron_masses": {"300 K": [0.9, 0.9, 0.98, 1.2], "600 K": [1.0, 1.0, 1.1, 1.2], "900 K": [1.1, 1.2, 1.2, 1.3]}, "seebeck_mass_in_electron_masses": {"300 K": [1.3, 1.3, 1.3, 1.8], "600 K": [1.4, 1.4, 1.5, 1.7], "900 K": [1.5, 1.5, 1.5, 1.6]}, "highest_power_factor_over_relaxation_time_1e10_W_per_m_K2_s": {"300 K": 7.5, "600 K": 21, "900 K": 35}, "doping_at_that_power_factor_per_cm3": {"300 K": 7e+20, "600 K": 6e+20, "900 K": 7e+20}, "seebeck_coefficient_at_that_power_factor_microvolt_per_K": {"300 K": 68, "600 K": 122, "900 K": 149}, "with_a_coefficient_of_at_least_100_microvolt_per_K": {"highest_power_factor_over_relaxation_time_1e10_W_per_m_K2_s": {"300 K": 6.4}, "doping_at_that_power_factor_per_cm3": {"300 K": 9e+19}, "seebeck_coefficient_at_that_power_factor_microvolt_per_K": {"300 K": 154}}, "gap_of_these_bands_eV": 2.47}, "structure": {"origin_choice": 2, "cell": {"a": 4.221, "c": 9.17}, "sites": [["Ba", "2c", 0.25, 0.25, 0.3288], ["Cu", "2a", 0.75, 0.25, 0], ["Se", "2c", 0.25, 0.25, 0.8483], ["F", "2b", 0.75, 0.25, 0.5]], "relaxed_in": "r²SCAN", "starting_structure": "a calculated one from the Materials Project"}, "ground_state": {"method": "r²SCAN", "program": "dft", "energy_above_hull_meV_per_atom": 0, "magnetic_order": "none"}, "notes_on_the_results": {"notes": ["The bands are r²SCAN's, corrected by a fit to HSE06's own levels at 40 k-points. Near the edges the fit misses a point that is left out of it by about 3 meV, on average.", "The bands have a gap of 2.47 eV, against a gap of 1.68 eV in r²SCAN with spin–orbit coupling.", "Within 0.3 eV of their top, the valence bands have maxima at Γ (one valley) and at Γ (one valley, 0.14 eV lower).", "The sums count the calculated bands' states within 1.2 eV of the band edges, with BoltzTraP2's limit on the Fermi function's argument (fd._FD_XMAX) set to 60. For the second set, our script finds the mean squared velocity at each energy in bins of 0.005 meV, on up to eight randomly shifted k-meshes.", "BoltzTraP2 interpolated the bands from 388 k-points that symmetry leaves distinct, and misses further points near the edges by about 1 meV. The crystal's lattice planes lie up to 9.2 Å apart, so each k-point near a band edge was put on a line of 16 across the zone, at right angles to those planes. As a check, the sums were repeated with lines of half as many, and with a Fourier series that is smoother from one line to the next, each time with other random shifts. That changes the given tables of Seebeck coefficients and conductivities by 1% or less, with a coefficient's size taken as at least 86 μV/K and at most 500. The values along an axis are null wherever it conducts under 2% as well as the best, since the fit's errors of a few meV can exceed the bands' own dispersion along it.", "The values without an axis are for grains of all orientations side by side. It can conduct under 5% as well along c as it does at best, so the coefficient there is of little use.", "The highest power factor is sought among the dopings of 10¹⁷ to 10²¹ per cm³ that give the coefficient the carriers' own sign, and leave the Fermi level within 0.5 eV of the gap. At 300 K its coefficient is under 100 μV/K in size, so the carriers' own conduction of heat would leave a poor thermoelectric."]}, "run_times": {"this_property": ["r²SCAN+SOC single point with band energies, 5 runs (8 atoms, 64 k-points): from 12 s (bands at 40 k-points) to 26 s (bands at 129 k-points) on 16 vCPUs, summing to 92 s.", "r²SCAN+SOC single point with band energies, 2 runs (8 atoms, 64 k-points, bands at 10 k-points): 22 to 26 s each on 4 vCPUs (AMD EPYC).", "Gaussian-process model of a hybrid's correction to the bands, 3 runs: 1 to 2 s each on 4 vCPUs (AMD EPYC), summing to 4 s.", "HSE06+SOC single point with band energies, 2 runs (8 atoms, 32 k-points, light settings): 76 s (bands at 12 k-points) and 98 s (bands at 18 k-points) on 16 vCPUs (AMD EPYC).", "BoltzTraP2, band interpolation and Boltzmann transport, 3 runs (8 atoms, 8 bands): from 9 s (388 irreducible k-points) to 12 s (216 irreducible k-points) on 4 vCPUs (AMD EPYC), summing to 32 s.", "BoltzTraP2, band interpolation and search for valleys (8 atoms, 8 bands, 137 irreducible k-points): 3 s on 4 vCPUs (AMD EPYC).", "Together these used 77 vCPU-minutes."]}}